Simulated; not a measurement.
{"formula": "PdS2O6F2", "space_group": "P-3", "property": "lattice thermal conductivity", "of": {"temperature_K": 300}, "method": {"name": "the phonons' Boltzmann equation with three-phonon, four-phonon and isotope scattering but none by spins, and wave-like tunnelling between branches, on forces from r²SCAN+rVV10", "program": "The DFT code, and phono3py 4.13, with our own scripts for the force constants, the four-phonon rates and the isotopes' scattering", "known_error": "In our test of r²SCAN+rVV10 near 300 K on 14 crystals of layers or chains, and none of molecules, it was typically a factor of 1.4 from the measured value, and mostly too high. None of those was a metal or a magnet, or held hydrogen. Our first tests had four-phonon rates from the quartic constants alone. With this record's method, on r²SCAN's or r²SCAN+rVV10's forces from the DFT code, 68 crystals' conductivities near 300 K lay a median of 12% above their measured values, and missed them by a factor of 1.3 on average. Most of those have no molecular ion."}, "notes": ["The crystal is taken as perfectly ordered, and any mixing of its elements on one kind of site, as in a solid solution, would usually lower the conductivity, and greatly if their masses differ widely.", "The conductivity is a mean over directions, for the perfect lattice as it is at 0 K, whether or not that survives to this temperature.", "The force constants were fitted to the forces in 128 randomly displaced supercells, with Born charges found by perturbation theory with PBEsol+U, on the crystal as relaxed in that, with a U of 3.5 eV on Pd.", "Across weak bonds the value is the least sure: in three layered crystals, other random supercells moved it by 11 to 24%, and the ratio of the best direction to the worst by up to 37%.", "The forces are those of the ferromagnetic state that was calculated, at 0 K. Heat that the spins carry is left out, and so is their scattering of phonons. That scattering would lower the lattice's part, above all where the spins are disordered. In our test at 300 K, MnF₂, MnO and MnTe, and NiO and Fe₂O₃ with a U, came out at 0.7 to 1.4 times their measured conductivities, but Cr₂O₃ at 3.4 times.", "The strongest bonds set the cubic forces' share, which says little of a loosely held atom.", "The carriers' medians are weighted by the heat that each mode carries, and that of the free path needn't be the product of the other two. These medians follow whichever modes still carry the heat, so more scattering can raise them.", "The carriers' speed along a direction is only its part that way, and the figures that name no direction are of the mean.", "Branches are counted from the lowest at each wavevector.", "The phonons' mesh has 847 wavevectors, and a listed mode's share of the heat is that of all its equivalent wavevectors together. The modes nearest Γ also stand for the longer waves that the mesh misses, so their shares, and those of the lowest frequencies, depend on the mesh.", "Tunnelling between branches is in the conductivity, and is left out of the shares of the heat and of the medians.", "The heat capacity and the diffusivity too are the vibrations' alone.", "Wavevectors q are in the reciprocal axes of the conventional cell.", "The remaining notes are on the crystal's structure and ground state.", "Without a U, the gap in r²SCAN+rVV10 of a compound with moments on an open d shell can be several times too narrow.", "r²SCAN+rVV10 can choose the wrong magnetic order, or give one to a crystal that really has none."], "caution": "The crystal's structure or ground state is in some doubt; see the notes after the results.", "values": {"conductivity_W_per_m_K": 1.9, "conductivity_by_axis_W_per_m_K": {"a": 2.4, "b": 2.4, "c": 0.88}, "isotopically_pure_conductivity_W_per_m_K": 1.9, "conductivity_in_100_nm_grains_W_per_m_K": 1.5, "conductivity_by_axis_within_one_100_nm_grain_W_per_m_K": {"a": 1.9, "b": 1.9, "c": 0.69}, "frequency_below_which_heat_is_carried_in_100_nm_grains_cm-1": {"50%": 50, "90%": 156}, "percent_of_heat_by_the_lowest_three_branches_in_100_nm_grains": 80, "lattice_thermal_diffusivity_mm2_per_s": 0.93, "isochoric_heat_capacity_MJ_per_m3_K": 2.03, "heat_carriers": {"median_free_path_nm": 15, "median_speed_km_per_s": 2.1, "median_lifetime_ps": 6.2, "percent_of_heat_capacity_that_carries_half_the_heat": 1.1}, "heat_carriers_along_the_best_direction": {"median_speed_km_per_s": 1.7, "median_lifetime_ps": 6.0, "percent_of_heat_capacity_that_carries_half_the_heat": 0.85}, "heat_carriers_along_the_worst_direction": {"median_speed_km_per_s": 1.2, "median_lifetime_ps": 11, "percent_of_heat_capacity_that_carries_half_the_heat": 0.31}, "frequency_below_which_heat_is_carried_cm-1": {"50%": 44, "90%": 133}, "percent_of_heat_by_frequency_cm-1": {"0 to 25": 18, "25 to 50": 42, "50 to 75": 21, "75 to 100": 6, "100 to 125": 2, "125 to 150": 3, "150 to 175": 1, "175 to 200": 1, "200 to 225": 1, "225 to 250": 0, "over 250": 5}, "percent_of_heat_by_branch": {"1": 22, "2": 33, "3": 29, "4": 2, "5": 1, "6": 1, "7 to 33": 13}, "modes_that_carry_the_most_heat": [{"branch": 3, "at": "q = (1/11, 0, 0)", "equivalent_wavevectors": 6, "frequency_cm-1": 28, "speed_km_per_s": 4.0, "lifetime_ps": 26, "percent_of_heat": 8.6}, {"branch": 2, "at": "q = (1/11, 0, 0)", "equivalent_wavevectors": 6, "frequency_cm-1": 18, "speed_km_per_s": 2.7, "lifetime_ps": 38, "percent_of_heat": 5.8}, {"branch": 1, "at": "q = (1/11, 0, 1/7)", "equivalent_wavevectors": 6, "frequency_cm-1": 19, "speed_km_per_s": 2.3, "lifetime_ps": 28, "percent_of_heat": 2.6}, {"branch": 1, "at": "q = (1/11, 0, 0)", "equivalent_wavevectors": 6, "frequency_cm-1": 15, "speed_km_per_s": 2.3, "lifetime_ps": 21, "percent_of_heat": 2.3}, {"branch": 3, "at": "q = (1/11, 0, 1/7)", "equivalent_wavevectors": 6, "frequency_cm-1": 31, "speed_km_per_s": 2.9, "lifetime_ps": 12, "percent_of_heat": 1.9}, {"branch": 2, "at": "q = (0, 1/11, 1/7)", "equivalent_wavevectors": 6, "frequency_cm-1": 18, "speed_km_per_s": 1.8, "lifetime_ps": 31, "percent_of_heat": 1.9}, {"branch": 3, "at": "q = (1/11, 1/11, 0)", "equivalent_wavevectors": 6, "frequency_cm-1": 46, "speed_km_per_s": 3.5, "lifetime_ps": 9.5, "percent_of_heat": 1.8}, {"branch": 2, "at": "q = (2/11, −1/11, 1/7)", "equivalent_wavevectors": 6, "frequency_cm-1": 31, "speed_km_per_s": 2.9, "lifetime_ps": 14, "percent_of_heat": 1.8}], "heat_capacity_weighted_anharmonic_linewidth_percent_of_frequency": 3.0, "cubic_forces_at_classical_thermal_displacements_percent_of_harmonic": 13, "four_phonon_percent_of_heat_carrying_phonons_scattering": 11, "tunnelling_percent_of_conductivity": 9}, "structure": {"cell": {"a": 4.985, "c": 6.909}, "sites": [["Pd", "1a", 0, 0, 0], ["S", "2d", "1/3", "2/3", 0.238], ["O", "6g", 0.0536, 0.3806, 0.189], ["F", "2d", "1/3", "2/3", 0.4635]], "relaxed_in": "r²SCAN+rVV10", "starting_structure": "a calculated one from the Alexandria database"}, "ground_state": {"method": "r²SCAN+rVV10", "program": "dft", "energy_above_hull_meV_per_atom": 0, "magnetic_order": "ferromagnetic", "kind_of_order_is_decided_in_this_method": false}, "notes_on_the_results": {"notes": ["The isotopes' scattering is by Tamura's formula, with each atom's density of modes from our own sum over 30,303 wavevectors, in place of phono3py's widths.", "The four-phonon rates are our own sum of the golden rule. Beside the quartic constants, their amplitude has the cubic ones in second order, which cancel much of the quartic term where stiff bonds swing.", "Resonances, which the three-phonon rates already count, are subtracted from the four-phonon ones, and a rate that then falls below zero is set to zero.", "The conductivity would be 12% higher without four-phonon scattering, and 2% lower in the relaxation-time approximation.", "Our own correction for the longest sound waves, which phono3py's mesh samples poorly, gives 12% of the conductivity.", "The grains' walls are taken to scatter every phonon. The conductivity in grains includes 0.17 W/(m K) of tunnelling, which was calculated again with the walls' scattering added to the modes' widths. The values by axis within one grain include tunnelling.", "Tunnelling isn't calculated again for the mean values without four-phonon scattering and with one isotope of each element, but is held at 0.17 W/(m K).", "By the fitted force constants, the lowest optical mode at Γ is 92 cm⁻¹, with 53% of its kinetic energy on O and 38% on F; and the lowest mode of the waves that double the cell, at A, is 33 cm⁻¹, moving the atoms mostly perpendicular to c, with 38% of its kinetic energy on O, 36% on Pd and 21% on S. Under 40 cm⁻¹ the fit can be off by tens of cm⁻¹, and can hide a weak instability. A mode can be low because its atoms are heavy, so these shares needn't show which atom is held most loosely.", "A separate calculation of its harmonic spectrum, by frozen waves, found no imaginary mode at its own wavevectors.", "The remaining notes are on the crystal's structure and ground state.", "The magnetic order is undecided, since the lowest states are too close to rank with confidence."]}, "run_times": {"this_property": ["Drawing of randomly displaced supercells: 2 s on 4 vCPUs (AMD EPYC).", "r²SCAN+rVV10 single point, 132 runs (spin-polarised): from 7 s (33 atoms, 16 k-points) to 24 s (55 atoms, 16 k-points) on 16 vCPUs (AMD EPYC), summing to 29 min.", "PBEsol+U single point (11 atoms, 72 k-points, spin-polarised): 8 s on 4 vCPUs (AMD EPYC).", "PBEsol+U relaxation, 2 runs (11 atoms, spin-polarised): 11 s (75 k-points, 2 steps) and 28 s (72 k-points, 14 steps) on 4 vCPUs (AMD EPYC).", "PBEsol+U relaxation (11 atoms, 288 k-points, spin-polarised, 2 steps): 11 s on 16 vCPUs (AMD EPYC).", "PBEsol+U single point with band energies, 3 runs (11 atoms, 288 k-points, spin-polarised): from 8 s (bands at 52 k-points) to 11 s (bands at 21 k-points) on 16 vCPUs (AMD EPYC), summing to 28 s.", "PBEsol+U DFPT permittivity and Born charges with their ground state (11 atoms, 81 k-points, further k-points of its own for the field's response, spin-polarised): 18 s on 16 vCPUs (AMD EPYC).", "phono3py and our own script, phonon Boltzmann transport with three-phonon scattering and randomly sampled four-phonon processes, after a fit of force constants to given forces (11 atoms, 847 three-phonon q-points): 11 min on 16 vCPUs (AMD EPYC).", "Together these used 11 vCPU-hours."]}}